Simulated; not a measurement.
{"formula": "Rb8O3F2", "space_group": "C2/m", "property": "spin–orbit splittings at the band edges", "method": {"name": "r²SCAN with spin–orbit coupling", "program": "dft", "known_error": "In our tests on 11 semiconductors with no atom heavier than tellurium, r²SCAN's split-off energies were typically 5% under the measured ones (in Carrier and Wei, arXiv:cond-mat/0403409), while its gaps are usually too narrow, and its spin splittings have had only one test against measurement (Sakano et al., arXiv:1205.3005)."}, "notes": ["The bands, and so the gap, were made self-consistent with spin–orbit coupling, with no atom moved.", "The crystal has an inversion, which with time reversal keeps every level twofold, so no band's spins are split.", "Coordinates of k are in the reciprocal axes of the conventional cell."], "caution": "The crystal's structure or ground state is in some doubt; see the notes after the results.", "values": {"r²SCAN_gap_without_the_coupling_eV": 1.08, "r²SCAN_gap_with_the_coupling_eV": 1.08, "valence_top_at": "zone-boundary point k = (0.5, 0.5, 0)", "conduction_bottom_at": "Γ", "valence_spin_splitting_meV": 0, "valence_spin_splitting_coefficient_α_eV_Å": 0, "conduction_spin_splitting_meV": 0, "conduction_spin_splitting_coefficient_α_eV_Å": 0}, "structure": {"cell": {"a": 13.914, "b": 8.065, "c": 6.883, "beta": 109.58}, "sites": [["Rb", "4i", 0.1076, 0, 0.4177], ["Rb", "4i", 0.3888, 0, 0.5849], ["Rb", "8j", 0.1197, 0.2219, 0.8976], ["O", "2a", 0, 0, 0], ["O", "4h", 0, 0.2609, 0.5], ["F", "4i", 0.2739, 0, 0.8589]], "relaxed_in": "r²SCAN+rVV10", "starting_structure": "a calculated one from the Alexandria database"}, "ground_state": {"method": "r²SCAN+rVV10", "program": "dft", "energy_above_hull_meV_per_atom": 70, "magnetic_order": "none"}, "notes_on_the_results": {"notes": ["Without the coupling, neither edge is a threefold level that lies clear of the other bands, so no split-off energy is given.", "The remaining notes are on the crystal's structure and ground state.", "At its size, the gap in r²SCAN+rVV10 is typically 20 to 40% too narrow, by our tests, and can be under half the real one."]}, "run_times": {"this_property": ["r²SCAN single point, 2 runs (13 atoms): 14 s (30 k-points) and 33 s (120 k-points) on 4 vCPUs (Intel Xeon).", "r²SCAN single point with band energies (13 atoms, 30 k-points, bands at 62 k-points): 11 s on 16 vCPUs (Intel Xeon).", "r²SCAN single point with band energies (13 atoms, 30 k-points, bands at 27 k-points): 24 s on 4 vCPUs (Intel Xeon).", "r²SCAN+SOC single point with band energies (13 atoms, 30 k-points, with a search for the band edges over many further k-points): 23 s on 16 vCPUs (Intel Xeon).", "Together these used 14 vCPU-minutes."]}}